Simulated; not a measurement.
{"formula": "EuCuSF", "space_group": "P4/nmm", "property": "orbital make-up of the electronic states", "method": {"name": "r²SCAN, with Löwdin's projections of the states", "program": "our DFT code", "known_error": "In our tests on 61 crystals, our DFT code and VASP agreed within 0.05 eV on a centre and 1 point on a share nine times in ten, but another choice of orbitals often changes a share by 10 to 60% of itself, and typically moves a centre by 0.1 eV, or by 0.3 for an early metal's d and 0.7 for a metal's p."}, "notes": ["Our DFT code projects the states on free atoms' orbitals, made orthogonal by Löwdin's method, and our own script averages over energy, so counts and shares are approximate.", "A shell's centre is the mean energy of the middle 80% of its filled states, over all its element's atoms, and its marks are the means around their 10% and 90% points. Its count includes its share of the bonds, so a formally empty shell has one too.", "What a shell has below the lowest energy that is counted, as in the 2s bands of N, O and F, is left out, so its count can be short.", "Energies are from the valence-band top, and states are counted down to −12 eV. A shell may have gaps between its marks, so its centre is a mean and needn't be a level. Weight in a distant band can pull a mark far out, and the centre too.", "The shares of the highest filled and the lowest empty state are means over any states that are degenerate with them. Those within 0.3 eV can differ, since a flatter band nearby can outweigh that state.", "The d shell of Eu is wide enough to take in part of the neighbours' states, so its weight in the filled states can be too high.", "These states are calculated without spin–orbit coupling, which would split Eu 4f.", "The remaining notes are on the crystal's structure and ground state.", "r²SCAN can make the volume of a compound of divalent Eu 5% too small.", "r²SCAN puts europium's filled 4f states too high, so the real gap may be much wider than r²SCAN's.", "r²SCAN can choose the wrong magnetic order, or give one to a crystal that really has none."], "caution": "Some of these results are doubtful; see the notes after them.", "values": {"filled_shells": {"Eu 5d": {"electrons_per_atom": 0.9, "centre_eV": -5.92, "lower_mark_eV": -8.2, "upper_mark_eV": -1.9}, "Eu 4f": {"electrons_per_atom": 6.9, "centre_eV": -0.14, "lower_mark_eV": -0.2, "upper_mark_eV": 0.0}, "Cu 3d": {"electrons_per_atom": 9.8, "centre_eV": -3.58, "lower_mark_eV": -5.4, "upper_mark_eV": -2.3}, "S 3p": {"electrons_per_atom": 4.8, "centre_eV": -5.37, "lower_mark_eV": -7.2, "upper_mark_eV": -2.3}, "F 2p": {"electrons_per_atom": 5.5, "centre_eV": -7.51, "lower_mark_eV": -8.2, "upper_mark_eV": -6.7}}, "shares_within_0.3_eV_of_the_valence_band_top_percent": {"Eu 4f": 98, "Eu 5d": 1}, "shares_within_0.3_eV_of_the_conduction_band_bottom_percent": {"S 3p": 12, "Eu 5d": 3, "Eu 4f": 1, "F 2p": 1, "the rest": 83}, "shares_of_the_highest_filled_state_percent": {"Eu 4f": 98, "F 2p": 1, "S 3p": 1}, "shares_of_the_lowest_empty_state_percent": {"S 3p": 9, "Eu 5d": 1, "the rest": 90}, "other_spins_edge_below_the_valence_band_top_eV": 1.57, "other_spins_edge_above_the_conduction_band_bottom_eV": 0.38, "top_and_bottom_have_opposite_spins": false}, "structure": {"origin_choice": 2, "cell": {"a": 3.897, "c": 8.602}, "sites": [["Eu", "2c", 0.25, 0.25, 0.3249], ["Cu", "2a", 0.75, 0.25, 0], ["S", "2c", 0.25, 0.25, 0.8359], ["F", "2b", 0.75, 0.25, 0.5]], "relaxed_in": "r²SCAN", "starting_structure": "a calculated one from the Materials Project"}, "ground_state": {"method": "r²SCAN", "program": "our DFT code", "energy_above_hull_meV_per_atom": 61, "magnetic_order": "ferromagnetic", "kind_of_order_is_decided_in_this_method": false}, "notes_on_the_results": {"notes": ["The rest of the states lies in shells that aren't named, such as most elements' outer s, or in no orbital, as between the atoms. At the conduction-band bottom it is so large that the named shells are a poor description. Most metals' empty p shells aren't projected on, so their neighbours' counts and shares take in part of that weight.", "The remaining notes are on the crystal's structure and ground state.", "Going by its formulas, the lowest mixture of competing phases holds more trivalent Eu than the crystal does. r²SCAN binds that ion too weakly, and so puts the crystal too low against that mixture.", "The magnetic order is undecided, since the lowest states are too close to rank with confidence.", "The gap depends on the order: in r²SCAN and on the same k-points, another state, with opposed spins and no net moment, has a gap that is 0.15 eV wider."]}, "run_times": {"this_property": ["Our DFT code, r²SCAN single point with density of states (8 atoms, 256 k-points, 1,372-point k-mesh for the density of states, spin-polarised): 28 s on 16 vCPUs (AMD EPYC)."]}}